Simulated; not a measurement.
{"formula": "BeAsH", "space_group": "Pmc2_1", "property": "Bader charges", "method": {"name": "r²SCAN, with Bader's analysis of the density", "program": "our DFT code", "known_error": "In our tests on over 100 crystals, our DFT code's and VASP's mean charges of an element differed by 0.01 e in the median, and by about 0.3 e at most, in perchlorates, where our DFT code's match a calculation with all the electrons."}, "notes": ["A Bader charge is not an oxidation state: in a salt it's usually smaller, and in an alloy it also counts how the atoms share the space.", "Our own script averages the atoms' charges, and gives any maximum of the density on a bond between two like atoms of a non-metal or metalloid to those atoms."], "caution": "The crystal's structure or ground state is in some doubt; see the notes after the results.", "structure": {"cell": {"a": 3.93, "b": 5.257, "c": 3.764}, "sites": [["Be", "2a", 0, 0.1472, 0], ["As", "2b", 0.5, 0.3503, 0.0639], ["H", "2a", 0, 0.1099, 0.6235]], "relaxed_in": "r²SCAN", "starting_structure": "a calculated one from the Open Quantum Materials Database"}, "values": {"mean_charges_e": {"Be": 1.61, "As": -0.75, "H": -0.86}, "mean_basin_volumes_Å3": {"Be": 2.3, "As": 27.3, "H": 9.3}}, "ground_state": {"method": "r²SCAN", "program": "our DFT code", "energy_above_hull_meV_per_atom": 39, "magnetic_order": "none"}, "notes_on_the_results": {"notes": ["The remaining notes are on the crystal's structure and ground state.", "In r²SCAN, a gap as narrow as this crystal's is often half the real one, or less."]}, "run_times": {"this_property": ["Our DFT code, r²SCAN single point with Bader charges (6 atoms, 480 k-points): 8 s on 4 vCPUs (Intel Xeon)."]}}